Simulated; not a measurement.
{"formula": "Rb3ScTh2Te6", "space_group": "C2/m", "property": "Bader charges", "method": {"name": "r²SCAN+rVV10, with Bader's analysis of the density", "program": "our DFT code", "known_error": "In our tests on over 100 crystals, our DFT code's and VASP's mean charges of an element differed by 0.01 e in the median, and by about 0.3 e at most, in perchlorates, where our DFT code's match a calculation with all the electrons."}, "notes": ["A Bader charge is not an oxidation state: in a salt it's usually smaller, and in an alloy it also counts how the atoms share the space.", "Our own script averages the atoms' charges, and gives any maximum of the density on a bond between two like atoms of a non-metal or metalloid to those atoms.", "Electrons between the atoms, as in an electride, count as an atom's unless the density has a maximum there.", "The values leave out spin–orbit coupling."], "values": {"mean_charges_e": {"Rb": 0.76, "Sc": 1.63, "Th": 1.91, "Te": -1.29}, "mean_basin_volumes_Å3": {"Rb": 29.3, "Sc": 13.0, "Th": 25.3, "Te": 47.7}}, "structure": {"cell": {"a": 7.681, "b": 13.307, "c": 8.938, "beta": 106.7}, "sites": [["Rb", "2a", 0, 0, 0], ["Rb", "4g", 0, 0.3275, 0], ["Sc", "2d", 0, 0.5, 0.5], ["Th", "4h", 0, 0.1657, 0.5], ["Te", "4i", 0.2521, 0, 0.7084], ["Te", "8j", 0.2271, 0.3409, 0.7054]], "relaxed_in": "r²SCAN+rVV10", "starting_structure": "a calculated one from the Alexandria database"}, "ground_state": {"method": "r²SCAN+rVV10", "program": "our DFT code", "energy_above_hull_meV_per_atom": 32, "magnetic_order": "none"}, "run_times": {"this_property": ["Our DFT code, r²SCAN+rVV10 single point with Bader charges (12 atoms, 245 k-points): 31 s on 16 vCPUs (Intel Xeon)."]}}